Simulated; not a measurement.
{"formula": "CsWF6", "space_group": "C2/c", "property": "effective masses", "method": {"name": "r²SCAN+U without spin–orbit coupling or phonons, as the bare bands' conductivity masses, averaged over each edge's carriers at 300 K", "program": "The DFT code and BoltzTraP2 26.3.1"}, "notes": ["A carrier's mass is the harmonic mean over directions.", "The distance to the next band is the least at one k-point, among the states within 0.1 eV of the edge.", "A density-of-states mass is that of one band with both spins which would hold as many carriers.", "Spin–orbit coupling on its heavy atoms can change the masses markedly.", "The moments are held in their order, which a real crystal may have lost at 300 K. Another order, even of nearly the same energy, can halve or double a heavy mass.", "Values are capped at 50 mₑ. A heavier mass is only rough, and the interpolation's noise can make it far too light.", "These masses can depend strongly on the U, and with the same U two codes differed by a quarter in one of our tests. Real carriers in such a crystal may hop as small polarons, which are left out.", "Coordinates of k are in the reciprocal axes of the conventional cell.", "The remaining notes are on the crystal's structure and ground state.", "The gap in r²SCAN+U may be too narrow, but a U on Mo or W can also open a gap in a crystal that is really a metal.", "The magnetic orders were compared without spin–orbit coupling, which is strong on W, and can change which is lowest.", "r²SCAN+U can choose the wrong magnetic order, or give one to a crystal that really has none.", "A U can give moments to a compound with one d electron that really has none, as it does the metal SrVO₃, and VO₂, whose ions really pair."], "caution": "Some of these results are doubtful; see the notes after them.", "structure": {"cell": {"a": 11.23, "b": 5.055, "c": 10.819, "beta": 99.29}, "sites": [["Cs", "4e", 0, 0.1232, 0.25], ["W", "4c", 0.25, 0.25, 0], ["F", "8f", 0.1096, 0.3923, 0.8976], ["F", "8f", 0.1476, 0.0326, 0.533], ["F", "8f", 0.2151, 0.408, 0.1485]], "relaxed_in": "r²SCAN+U (U = 3 eV on W)", "starting_structure": "a calculated one from the Open Quantum Materials Database"}, "values": {"electron_mass_mₑ": "over 50", "electron_masses_by_direction_mₑ": {"along b": 33, "along [10−1]": 42, "at 3° from [101]": "over 50"}, "electron_density_of_states_mass_mₑ": 22, "effective_density_of_conduction_states_at_300_K_per_cm3": 2.5e+21, "conduction_bottom_at": "near k = (0.07, 0.56, 0.06)", "distance_to_the_next_conduction_band_of_its_spin_eV": 0.0, "distance_to_the_conduction_bottom_of_the_other_spin_eV": 0.47, "hole_mass_mₑ": "over 50", "hole_masses_by_direction_mₑ": {"at 10° from [10−1]": 42, "along b": "over 50", "at 13° from [101]": "over 50"}, "hole_density_of_states_mass_mₑ": 15, "effective_density_of_valence_states_at_300_K_per_cm3": 1.4e+21, "valence_top_at": "zone-boundary point k = (1, 0, 0)", "distance_to_the_next_valence_band_of_its_spin_eV": 0.0, "distance_to_the_valence_top_of_the_other_spin_eV": "over 3"}, "ground_state": {"method": "r²SCAN+U", "program": "dft", "energy_above_hull_meV_per_atom": 13, "magnetic_order": "ferromagnetic", "kind_of_order_is_decided_in_this_method": false}, "notes_on_the_results": {"notes": ["Electrons, whose edge lies at a point near k = (0.07, 0.56, 0.06): 32.7 mₑ along b, 41.5 along [10−1] and 190 at 3° from [101], with a harmonic mean of 50. Their density-of-states mass, that of one band with both spins which would hold as many carriers as all their valleys do, is 21.7 mₑ. At the edge's own wavevector, the next band of its spin lies 0.04 eV higher. Among the states within 0.1 eV of the edge, that vertical distance falls to zero. The other spin's edge lies about 0.47 eV higher.", "Holes, whose edge lies at the zone-boundary point k = (1, 0, 0): 41.7 mₑ at 10° from [10−1], 59 along b and 68 at 13° from [101], with a harmonic mean of 54. Their density-of-states mass, that of one band with both spins which would hold as many carriers as all their valleys do, is 14.8 mₑ. At the edge's own wavevector, the next band of its spin lies 0.03 eV lower. Among the states within 0.1 eV of the edge, that vertical distance falls to zero. The other spin's edge lies about 3.74 eV lower.", "The interpolation failed our checks on a uniform k-mesh of 180 points, so these masses are from one of 480, with any finer points near the band edges.", "The remaining notes are on the crystal's structure and ground state.", "The crystal lies 13 meV per atom above another structure of this formula, one from our own calculations in space group R-3.", "The magnetic order is undecided, since the lowest states are too close to rank with confidence."], "on_the_method": {"known_error": "We have no test on magnets or on bands as narrow as its electrons' and holes', whose masses depend strongly on the functional and the U, and whose real carriers often hop as small polarons."}}, "run_times": {"this_property": ["r²SCAN+U single point with band energies, 10 runs (16 atoms, 144 k-points, spin-polarised): from 15 s (bands at 53 k-points) to 66 s (bands at 320 k-points) on 16 vCPUs (Intel Xeon), summing to 6.3 min.", "BoltzTraP2, band interpolation and Boltzmann transport, 2 runs (16 atoms, 9 bands): 4 s (53 irreducible k-points) and 5 s (280 irreducible k-points) on 4 vCPUs (Intel Xeon).", "Together these used 1.7 vCPU-hours."]}}